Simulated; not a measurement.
{"formula": "K4I3Cl", "space_group": "Cmmm", "property": "refractive index and optical absorption", "method": {"name": "r²SCAN+rVV10 by independent particles, moved to HSE06's gap, without excitons, local fields, phonons or spin–orbit coupling", "program": "dft", "known_error": "In our tests on 54 crystals with direct gaps over 1.2 eV, it missed the refractive index measured below the gap by 3% on average, while Abbe numbers were about a quarter too high, and absorption near the edge was often only half the measured."}, "notes": ["If p, d or f levels of I form a band edge, spin–orbit coupling mixes them, which can shrink the spread between polarisations.", "The onsets rest on HSE06's gap, which is too narrow in such halides, and leave out excitons, which lower a real edge and so take back part of that error. In our tests on five, that gap lay from 1.5 eV under the measured edge of absorption to 0.3 above it.", "The remaining notes are on the crystal's structure and ground state.", "The gap of a halide in r²SCAN+rVV10 is typically 25 to 35% too narrow, by our tests.", "With spin–orbit coupling a gap in r²SCAN+rVV10 is usually too narrow, so it needn't be nearer the real one than the gap without."], "caution": "Some of these results are doubtful; see the notes after them.", "values": {"refractive_index_at_long_wavelengths": 1.69, "electronic_permittivity": 2.85, "refractive_index_at_589_nm": 1.72, "refractive_index_at_589_nm_by_polarisation": {"along a": 1.73, "along b": 1.72, "along c": 1.72}, "birefringence_at_long_wavelengths": 0.003, "birefringence_at_589_nm": 0.003, "abbe_number": 30, "onset_of_direct_absorption_at_1_per_μm_eV": 4.98, "onset_above_band_gap_eV": 0.12, "onset_of_direct_absorption_at_10_per_μm_eV": 6.11, "direct_absorption_at_589_nm_per_μm": 0, "efficiency_of_an_ideal_solar_cell_0.5_μm_thick_by_direct_absorption_percent": 0.0}, "structure": {"cell": {"a": 9.673, "b": 13.651, "c": 4.823}, "sites": [["K", "4g", 0.2306, 0, 0], ["K", "4j", 0, 0.2387, 0.5], ["I", "2c", 0.5, 0, 0.5], ["I", "4e", 0.25, 0.25, 0], ["Cl", "2d", 0, 0, 0.5]], "relaxed_in": "r²SCAN+rVV10", "starting_structure": "a calculated one from the Alexandria database"}, "ground_state": {"method": "r²SCAN+rVV10", "program": "dft", "energy_above_hull_meV_per_atom": 22, "magnetic_order": "none"}, "notes_on_the_results": {"notes": ["Every transition is moved up by 0.50 eV, which makes the least direct gap 4.86 eV, as in HSE06. That is also its band gap.", "The transition across r²SCAN+rVV10's least direct gap, at Γ, is allowed: its Kane energy 2|p|²/m is 1.19 eV, as a mean over polarisations (0.00 along a, 0.00 along b and 3.6 along c). Another strong transition lies only 0.09 eV higher, and isn't counted.", "Some polarisation reaches 1 per μm at 4.90 eV, and at 5.07 eV all of them do, a spread of 0.17 eV. By axis, it is first reached at 5.07 eV along a, 4.98 eV along b and 4.90 eV along c.", "Up to 12 eV, the mean ε₂, smoothed by 0.1 eV, has peaks of 4.8 at 7.4 eV and 5.4 at 9.2 eV.", "Spin–orbit coupling, which is left out, narrows the least direct gap by 0.29 eV, and may move the onsets by as much."]}, "run_times": {"this_property": ["HSE06 single point (8 atoms, 16 k-points): 9 s on 16 vCPUs (Intel Xeon).", "r²SCAN+rVV10 single point with independent-particle optics (8 atoms, 54 k-points, 101 bands, k·p interpolation between the k-points): 25 s on 4 vCPUs (AMD EPYC).", "r²SCAN+rVV10 single point with independent-particle optics (8 atoms, 54 k-points, 1 k-point for the optics, 25 empty bands): 14 s on 4 vCPUs (AMD EPYC).", "Together these used 5.0 vCPU-minutes."]}}